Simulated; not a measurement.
{"formula": "Ba3Zn11", "space_group": "Immm", "property": "plasma frequency and Fermi velocity", "method": {"name": "r²SCAN", "program": "The DFT code and BoltzTraP2 26.3.1", "known_error": "In our tests on 28 metals, its plasma frequencies missed the measured ones by 13% in the median and were mostly too high, most of all in the magnets Fe and FeSn, at 1.7 and 2.6 times the measured."}, "notes": ["BoltzTraP2 interpolated the bands from 903 irreducible k-points. The sums over the Fermi surface are at 300 K, without spin–orbit coupling. The plasma frequency is Drude's, unscreened. All electrons are taken to have one mean free path λ, which isn't calculated. Correlations that make electrons heavier are left out."], "caution": "The crystal's structure or ground state is in some doubt; see the notes after the results.", "structure": {"cell": {"a": 4.428, "b": 9.119, "c": 15.772}, "sites": [["Ba", "2a", 0, 0, 0], ["Ba", "4i", 0, 0, 0.2771], ["Zn", "2d", 0.5, 0, 0.5], ["Zn", "4h", 0, 0.1566, 0.5], ["Zn", "8l", 0, 0.2968, 0.1085], ["Zn", "8l", 0, 0.3483, 0.3701]], "relaxed_in": "r²SCAN", "starting_structure": "a guess, made by putting other elements into a known structure and scaling its cell"}, "values": {"plasma_frequency_eV": 3.47, "rms_fermi_velocity_1e5_m_per_s": 4.54, "resistivity_times_mean_free_path_1e-16_ohm_m2": 20.3, "lowest_plasma_frequency_eV": 2.51, "highest_plasma_frequency_eV": 4.39, "resistivity_times_mean_free_path_along_best_axis_1e-16_ohm_m2": 13.5, "resistivity_times_mean_free_path_along_worst_axis_1e-16_ohm_m2": 31.9}, "ground_state": {"method": "r²SCAN", "program": "dft", "energy_above_hull_meV_per_atom": 88, "magnetic_order": "none"}, "notes_on_the_results": {"notes": ["The plasma frequency is 4.39 eV along a, 3.25 along b and 2.51 along c, with a root mean square of 3.47. On their own k-mesh, these sums have 0.51 states per eV and atom at the Fermi level.", "The resistivity times λ is 13.5 × 10⁻¹⁶ Ω m² along a, 23.7 along b and 31.9 along c, with a harmonic mean of 20.3.", "The remaining notes are on the crystal's structure and ground state.", "The crystal's relaxation moved far from the starting structure.", "Started from a learned potential's guess instead, DFT relaxes the crystal into another form, with space group Immm and 22.56 Å³ per atom, which is 26 meV per atom lower.", "Another structure of this formula, one from Alexandria in space group Immm too but with its atoms arranged differently, lies 25 meV per atom below the crystal."]}, "run_times": {"this_property": ["r²SCAN single point with band energies, 7 runs (14 atoms, 135 k-points): from 11 s (bands at 48 k-points) to 54 s (bands at 903 k-points) on 16 vCPUs (AMD EPYC), summing to 3.2 min.", "BoltzTraP2, band interpolation and Boltzmann transport, 4 runs (14 atoms, 7 bands): from 5 s (48 irreducible k-points) to 9 s (903 irreducible k-points) on 4 vCPUs (AMD EPYC), summing to 25 s.", "Together these used 53 vCPU-minutes."]}}